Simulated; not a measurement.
{"formula": "Sr3Sn2O7", "space_group": "Cmcm", "property": "Seebeck coefficient against doping and temperature", "of": {"carriers": "holes"}, "method": {"name": "Boltzmann equation at a constant relaxation time, on r²SCAN's bands with spin–orbit coupling", "program": "The DFT code and BoltzTraP2 26.3.1", "known_error": "In our only tests with gaps over 1 eV in r²SCAN, on three oxides and TiCoSb, whose gaps reach 2.2 eV, it fell short of all 14 measured coefficients, typically by a third. Our checks add no k-points between the lines that a note describes, so a value can occasionally be off by several times what they show, above all where many bands cross near an edge, as in a supercell."}, "notes": ["Each mass is that of one parabolic band with as many holes and the same conductivity or Seebeck coefficient.", "The values without an axis are for grains of all orientations side by side.", "While one sign of carrier conducts, the coefficient depends on how the relaxation time changes with energy, and not on its length. The second set of values has scattering in proportion to the density of states, which in doped crystals missed measurements by more, nearly always falling short, and sometimes had the wrong sign.", "Doping only moves the Fermi level in the static crystal's bands, which is crude at 10²¹ per cm³. Phonon drag and polarons are left out, and whether the crystal can be so doped or so heated isn't calculated.", "The remaining notes are on the crystal's structure and ground state.", "The gap in r²SCAN is typically 20 to 30% too narrow, by our tests."], "caution": "Some of these results are doubtful; see the notes after them.", "values": {"net_doping_per_cm3": [1e+18, 1e+19, 1e+20, 1e+21], "seebeck_coefficient_microvolt_per_K": {"300 K": [761, 562, 364, 170], "600 K": [817, 618, 420, 221], "900 K": [852, 653, 455, 257]}, "seebeck_coefficient_with_scattering_by_density_of_states_microvolt_per_K": {"300 K": [743, 545, 347, 153], "600 K": [800, 601, 403, 204], "900 K": [829, 630, 432, 233]}, "seebeck_coefficient_by_axis_microvolt_per_K": {"a": {"300 K": [810, 612, 414, 219], "600 K": [840, 641, 442, 239], "900 K": [865, 666, 468, 268]}, "b": {"300 K": [757, 559, 361, 164], "600 K": [807, 608, 410, 210], "900 K": [835, 636, 438, 239]}, "c": {"300 K": [758, 559, 361, 167], "600 K": [827, 629, 431, 235], "900 K": [873, 674, 476, 280]}}, "conductivity_over_relaxation_time_1e18_per_ohm_m_s": {"300 K": [0.0048, 0.048, 0.48, 4.6], "600 K": [0.0041, 0.041, 0.4, 3.9], "900 K": [0.0033, 0.033, 0.33, 3.2]}, "conductivity_over_relaxation_time_by_axis_1e18_per_ohm_m_s": {"a": {"300 K": [0.00094, 0.0094, 0.095, 1.1], "600 K": [0.0011, 0.011, 0.11, 1.1], "900 K": [0.00095, 0.0095, 0.095, 0.93]}, "b": {"300 K": [0.0087, 0.087, 0.87, 8.3], "600 K": [0.007, 0.07, 0.7, 6.6], "900 K": [0.0054, 0.054, 0.53, 5.1]}, "c": {"300 K": [0.0047, 0.047, 0.47, 4.5], "600 K": [0.0041, 0.041, 0.41, 4.0], "900 K": [0.0036, 0.036, 0.36, 3.5]}}, "fermi_level_below_the_valence_band_top_eV": {"300 K": [-0.18, -0.12, -0.05, 0.02], "600 K": [-0.39, -0.27, -0.15, -0.03], "900 K": [-0.63, -0.45, -0.27, -0.09]}, "conductivity_mass_in_electron_masses": {"300 K": [5.9, 5.9, 5.9, 6.1], "600 K": [6.9, 6.9, 7.0, 7.2], "900 K": [8.5, 8.5, 8.6, 8.9]}, "seebeck_mass_in_electron_masses": {"300 K": [7.9, 7.9, 7.9, 7.3], "600 K": [6.1, 6.1, 6.1, 5.8], "900 K": [5.3, 5.3, 5.3, 5.2]}, "highest_power_factor_over_relaxation_time_1e10_W_per_m_K2_s": {"300 K": 13, "600 K": 19, "900 K": 21}, "doping_at_that_power_factor_per_cm3": {"300 K": 1e+21, "600 K": 1e+21, "900 K": 1e+21}, "seebeck_coefficient_at_that_power_factor_microvolt_per_K": {"300 K": 170, "600 K": 221, "900 K": 257}, "gap_of_these_bands_eV": 3.15}, "structure": {"cell": {"a": 20.539, "b": 5.798, "c": 5.722}, "sites": [["Sr", "4c", 0, 0.2468, 0.25], ["Sr", "8g", 0.1868, 0.2387, 0.25], ["Sn", "8g", 0.0985, 0.7489, 0.25], ["O", "4c", 0, 0.6836, 0.25], ["O", "8e", 0.0843, 0, 0], ["O", "8e", 0.3898, 0, 0], ["O", "8g", 0.197, 0.8036, 0.25]], "relaxed_in": "r²SCAN", "starting_structure": "a calculated one from the Materials Project"}, "ground_state": {"method": "r²SCAN", "program": "dft", "energy_above_hull_meV_per_atom": 1, "magnetic_order": "none"}, "notes_on_the_results": {"notes": ["The holes are so heavy that they may hop rather than move in bands, which the calculation assumes.", "The bands have a gap of 3.15 eV, against a gap of 3.14 eV without spin–orbit coupling.", "Within 0.3 eV of their top, the valence bands have maxima at the zone-boundary point k = (0.5, 0.5, 0.5) (one valley, shared by 2 bands), at the zone-boundary point k = (1, 0, 0) (one valley, shared by 2 bands, 0.11 eV lower), at the zone-boundary point k = (0.5, 0.5, 0) (one valley, 0.21 eV lower), at the zone-boundary point k = (1, 0, 0) (one valley, 0.25 eV lower) and further off at other points. Here k is in the reciprocal axes of the conventional cell. Valleys with a barrier of under 15 meV between them count as one. Where two bands cross, the interpolation can make the crossing look like a valley.", "The sums count the calculated bands' states within 1.2 eV of the band edges, with BoltzTraP2's limit on the Fermi function's argument (fd._FD_XMAX) set to 60. For the second set, our script finds the mean squared velocity at each energy in bins of 0.005 meV, on up to eight randomly shifted k-meshes.", "BoltzTraP2 interpolated the bands from 526 k-points that symmetry leaves distinct, and misses further points near the edges by about 1 meV. The crystal's lattice planes lie up to 10.3 Å apart, so each k-point near a band edge was put on a line of 16 across the zone, at right angles to those planes. As a check, the sums were repeated with lines of half as many, and with a Fourier series that is smoother from one line to the next, each time with other random shifts. That changes the given tables of Seebeck coefficients and conductivities by 2% or less, with a coefficient's size taken as at least 86 μV/K and at most 500.", "The highest power factor is sought among the dopings of 10¹⁷ to 10²¹ per cm³ that give the coefficient the carriers' own sign, and leave the Fermi level within 0.5 eV of the gap. At 300, 600 and 900 K it is still rising at one of those limits."]}, "run_times": {"this_property": ["r²SCAN+SOC single point with band energies, 6 runs (24 atoms, 32 k-points): from 30 s (bands at 31 k-points) to 1.9 min (bands at 138 k-points) on 16 vCPUs, summing to 7.3 min.", "BoltzTraP2, band interpolation and Boltzmann transport, 3 runs (24 atoms, 22 bands): from 18 s (286 irreducible k-points) to 28 s (526 irreducible k-points) on 4 vCPUs (AMD EPYC), summing to 69 s.", "BoltzTraP2, band interpolation and search for valleys (24 atoms, 22 bands, 119 irreducible k-points): 3 s on 4 vCPUs (AMD EPYC).", "Together these used 2.0 vCPU-hours."]}}